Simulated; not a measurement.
{"formula": "C5H7N3OS", "space_group": "P-1", "property": "spin–orbit splittings at the band edges", "method": {"name": "r²SCAN with spin–orbit coupling", "program": "dft", "known_error": "In our tests on 11 semiconductors with no atom heavier than tellurium, r²SCAN's split-off energies were typically 5% under the measured ones (in Carrier and Wei, arXiv:cond-mat/0403409), while its gaps are usually too narrow, and its spin splittings have had only one test against measurement (Sakano et al., arXiv:1205.3005)."}, "notes": ["The bands, and so the gap, were made self-consistent with spin–orbit coupling, with no atom moved.", "The crystal has an inversion, which with time reversal keeps every level twofold, so no band's spins are split.", "Coordinates of k are in the reciprocal axes of the conventional cell.", "The remaining notes are on the crystal's structure and ground state.", "In a crystal of molecules, the gap in r²SCAN+rVV10 was typically 35 to 45% narrower than by G₀W₀ in our tests."], "caution": "The crystal's structure or ground state is in some doubt; see the notes after the results.", "values": {"r²SCAN_gap_without_the_coupling_eV": 4.12, "r²SCAN_gap_with_the_coupling_eV": 4.12, "valence_top_at": "near k = (0.42, 0, −0.42)", "conduction_bottom_at": "zone-boundary point k = (0, 0, 0.5)", "valence_spin_splitting_meV": 0, "valence_spin_splitting_coefficient_α_eV_Å": 0, "conduction_spin_splitting_meV": 0, "conduction_spin_splitting_coefficient_α_eV_Å": 0}, "structure": {"cell": {"a": 5.108, "b": 7.947, "c": 8.671, "alpha": 98.43, "beta": 99.01, "gamma": 107.09}, "sites": [["C", "2i", 0.0119, 0.4543, 0.2733], ["C", "2i", 0.0961, 0.1886, 0.3764], ["C", "2i", 0.2223, 0.2514, 0.1346], ["C", "2i", 0.2895, 0.0768, 0.3553], ["C", "2i", 0.3215, 0.2761, 0.8905], ["H", "2i", 0.122, 0.8985, 0.6465], ["H", "2i", 0.0385, 0.5204, 0.8464], ["H", "2i", 0.1975, 0.94, 0.371], ["H", "2i", 0.1764, 0.5871, 0.6783], ["H", "2i", 0.1524, 0.2712, 0.4962], ["H", "2i", 0.3481, 0.6634, 0.3251], ["H", "2i", 0.4943, 0.1399, 0.4346], ["O", "2i", 0.2006, 0.6066, 0.3802], ["N", "2i", 0.1221, 0.3039, 0.2593], ["N", "2i", 0.2303, 0.3325, 0.0124], ["N", "2i", 0.3926, 0.2346, 0.7726], ["S", "2i", 0.3366, 0.0668, 0.1505]], "relaxed_in": "r²SCAN+rVV10", "starting_structure": "a measured one from the Crystallography Open Database"}, "ground_state": {"method": "r²SCAN+rVV10", "program": "dft", "energy_above_hull_meV_per_atom": 234, "magnetic_order": "none"}, "notes_on_the_results": {"notes": ["Without the coupling, neither edge is a threefold level that lies clear of the other bands, so no split-off energy is given.", "The remaining notes are on the crystal's structure and ground state.", "Its volume ends 8% smaller and its cell's a ends 8% shorter than in the measured structure from which it began. The calculation leaves out thermal and zero-point expansion."]}, "run_times": {"this_property": ["r²SCAN single point, 2 runs (34 atoms): 7 s (36 k-points) and 19 s (128 k-points) on 16 vCPUs (Intel Xeon).", "r²SCAN single point with band energies, 3 runs (34 atoms, 36 k-points): from 6 s (bands at 15 k-points) to 19 s (bands at 60 k-points) on 16 vCPUs, summing to 32 s.", "r²SCAN+SOC single point with band energies (34 atoms, 36 k-points, with a search for the band edges over many further k-points): 26 s on 16 vCPUs (Intel Xeon).", "Together these used 22 vCPU-minutes."]}}